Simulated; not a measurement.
{"formula": "TlGeBrF6", "space_group": "P1", "property": "refractive index and optical absorption", "method": {"name": "r²SCAN by independent particles, moved to HSE06's gap, without excitons, local fields, phonons or spin–orbit coupling", "program": "dft", "known_error": "In our tests on 54 crystals with direct gaps over 1.2 eV, it missed the refractive index measured below the gap by 3% on average, while Abbe numbers were about a quarter too high, and absorption near the edge was often only half the measured."}, "notes": ["If p, d or f levels of Tl form a band edge, spin–orbit coupling mixes them, which can brighten a weak or forbidden transition, though not one that parity forbids, and can shrink the spread between polarisations.", "The onsets share the error of HSE06's gap. In our tests on 31 oxides and halides of Zn, Cd, Ga, In, Ge, Sn or Sb, HSE06's gap was nearly always narrower than the measured one, by 0.55 eV on average.", "The remaining notes are on the crystal's structure and ground state.", "The gap of a halide in r²SCAN is typically 25 to 35% too narrow, by our tests."], "values": {"refractive_index_at_long_wavelengths": 1.85, "electronic_permittivity": 3.43, "refractive_index_at_589_nm": 1.99, "refractive_index_at_589_nm_by_polarisation": {"at 23° from b": 1.71, "at 14° from c": 1.87, "along a": 2.34}, "birefringence_at_long_wavelengths": 0.481, "birefringence_at_589_nm": 0.636, "abbe_number": null, "onset_of_direct_absorption_at_1_per_μm_eV": 2.39, "onset_above_band_gap_eV": 0.23, "onset_of_direct_absorption_at_10_per_μm_eV": 3.32, "direct_absorption_at_589_nm_per_μm": 0, "efficiency_of_an_ideal_solar_cell_0.5_μm_thick_by_direct_absorption_percent": 13.2}, "structure": {"cell": {"a": 4.719, "b": 5.336, "c": 5.629, "alpha": 96.61, "beta": 90.49, "gamma": 100.69}, "sites": [["Tl", "1a", 0, 0, 0], ["Ge", "1a", 0.9475, 0.4363, 0.6463], ["Br", "1a", 0.4732, 0.9188, 0.2042], ["F", "1a", 0.0776, 0.3085, 0.369], ["F", "1a", 0.1602, 0.756, 0.6531], ["F", "1a", 0.2347, 0.3317, 0.8128], ["F", "1a", 0.658, 0.5201, 0.5049], ["F", "1a", 0.7468, 0.116, 0.701], ["F", "1a", 0.8359, 0.5542, 0.9456]], "relaxed_in": "r²SCAN", "starting_structure": "a calculated one from the Alexandria database"}, "ground_state": {"method": "r²SCAN", "program": "dft", "energy_above_hull_meV_per_atom": 49, "magnetic_order": "none"}, "notes_on_the_results": {"notes": ["Every transition is moved up by 0.82 eV, which makes the least direct gap 2.22 eV, as in HSE06. The band gap in HSE06 is 2.16 eV, and without phonons nothing is absorbed between the two.", "The transition across r²SCAN's least direct gap, at Γ, is weak: its Kane energy 2|p|²/m is 0.22 eV, as a mean over polarisations. The first transition at that point whose mean Kane energy is 1 eV or more lies 1.10 eV higher.", "Some polarisation reaches 1 per μm at 2.24 eV, and at 2.76 eV all of them do, a spread of 0.52 eV. The first polarisation lies at 50° from c and the last at 44° from a, 70° apart.", "Up to 9 eV, the mean ε₂, smoothed by 0.1 eV, has peaks of 4.2 at 3.7 eV, 1.4 at 5.6 eV and 1.3 at 7.7 eV.", "The mean index rises by 0.1368 from 656 to 486 nm, for an Abbe number of 7.2, which doesn't count, since the crystal absorbs at or near those wavelengths.", "Sunlight (AM1.5G) offers 11.4 mA/cm² above the band gap of 2.16 eV, of which a film 500 nm thick on a mirror, with no reflection at its front, absorbs 7.7 by direct transitions. With only the radiative loss of a perfect absorber with that gap, a film's efficiency would be 13.2%."]}, "run_times": {"this_property": ["HSE06 single point with band energies (9 atoms, 120 k-points, bands at 5 k-points): 30 s on 16 vCPUs (Intel Xeon).", "r²SCAN single point with independent-particle optics (9 atoms, 120 k-points, 60-point k-mesh for the optics, 68 bands, k·p interpolation between the k-points): 59 s on 4 vCPUs (Intel Xeon).", "r²SCAN single point with independent-particle optics (9 atoms, 120 k-points, 1 k-point for the optics, 13 empty bands): 65 s on 4 vCPUs (Intel Xeon).", "Together these used 16 vCPU-minutes."]}}